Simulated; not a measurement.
{"formula": "MoB", "space_group": "I4_1/amd", "property": "phonon spectrum", "method": {"name": "harmonic phonons by finite displacements in r²SCAN", "program": "The DFT code for the forces and phonopy 4.13 for the interpolation, with our own scripts for the force constants and sums", "known_error": "In our tests on crystals that r²SCAN makes metals without moments, the entropy at 298 K was typically 2% from the measured one and at worst 13% too low (13 crystals), the highest optical frequency at Γ, without any longitudinal shift, typically 4% and at worst 14% (14), and the zone's boundary wasn't tested."}, "notes": ["The force constants are from frozen waves at 10 distinct wavevectors, on a superlattice that is at least 8 Å across.", "The electrons are smeared by 0.15 eV, which weakens any anomaly that comes from the Fermi surface.", "On a superlattice under 10 Å across the displacements may be off by 5% or more, since it has few of the long waves on which they rest.", "The sums over the modes are given whether or not the crystal survives to each temperature, and leave out anharmonicity, thermal expansion and the electrons' part.", "The k-points can move a metal's low modes far: in our tests a denser mesh raised one by half in one metal, and made a large imaginary one real in another.", "An instability that the Fermi surface causes between the calculated wavevectors could be missed, as could a weak one to a uniform strain.", "The Debye temperature is that of a Debye spectrum with the same mean frequency, and can lie far from the usual one, which rests on the sound waves.", "The dispersion's lines are in the reciprocal axes of the conventional cell, and run from Γ up to the wave that doubles the primitive cell. A point with * is interpolated, which is least sure for the lowest branches, and can make a real mode imaginary. On a superlattice under 10 Å across, a low mode with * can be off by half or more, as one was in our test of HfVGe.", "Wavevectors q are in the reciprocal axes of the conventional cell."], "structure": {"origin_choice": 2, "cell": {"a": 3.115, "c": 16.962}, "sites": [["Mo", "8e", 0, 0.25, 0.0718], ["B", "8e", 0, 0.25, 0.2196]], "relaxed_in": "r²SCAN", "starting_structure": "a measured one from the Crystallography Open Database"}, "values": {"has_imaginary_modes": false, "highest_frequency_cm-1": 699, "optical_frequencies_at_gamma_cm-1": [164, 164, 174, 174, 211, 231, 231, 246, 293, 483, 483, 506, 510, 562, 562, 582, 584, 584, 586, 667, 667], "frequencies_at_zone_boundary_cm-1": {"q = (0, 0, 1)": [94, 94, 98, 98, 148, 148, 214, 214, 224, 224, 269, 269, 483, 483, 509, 509, 562, 562, 586, 586, 586, 586, 668, 668], "q = (1/2, 0, 1/2)": [167, 173, 186, 189, 203, 208, 208, 220, 229, 233, 249, 269, 468, 469, 489, 490, 545, 573, 574, 645, 649, 669, 683, 685], "q = (1/2, 1/2, 0)": [180, 180, 207, 207, 220, 220, 242, 242, 249, 249, 249, 249, 484, 484, 485, 485, 609, 609, 610, 610, 656, 656, 660, 660]}, "dispersion_cm-1": {"(ζ, 0, 0)": {"ζ = 0": [0, 0, 0, 164, 164, 174, 174, 211, 231, 231, 246, 293, 483, 483, 506, 510, 562, 562, 582, 584, 584, 586, 667, 667], "ζ = 1/4*": [116, 138, 173, 174, 182, 192, 204, 223, 229, 236, 259, 278, 476, 483, 492, 515, 560, 569, 579, 592, 605, 617, 668, 691], "ζ = 1/2": [167, 172, 186, 188, 205, 206, 208, 220, 229, 234, 248, 269, 468, 470, 488, 490, 545, 573, 574, 646, 649, 669, 683, 685], "ζ = 3/4*": [146, 146, 157, 158, 192, 205, 210, 220, 224, 227, 258, 275, 477, 484, 491, 516, 562, 568, 580, 591, 606, 617, 667, 691], "ζ = 1": [94, 94, 98, 98, 148, 148, 214, 214, 224, 224, 269, 269, 483, 483, 509, 509, 562, 562, 586, 586, 586, 586, 668, 668]}, "(ζ, ζ, 0)": {"ζ = 0": [0, 0, 0, 164, 164, 174, 174, 211, 231, 231, 246, 293, 483, 483, 506, 510, 562, 562, 582, 584, 584, 586, 667, 667], "ζ = 1/8*": [82, 92, 150, 180, 181, 185, 187, 221, 233, 238, 253, 285, 493, 495, 495, 500, 568, 575, 576, 576, 588, 596, 675, 675], "ζ = 1/4": [155, 156, 196, 206, 207, 209, 226, 235, 242, 247, 261, 264, 474, 478, 497, 506, 579, 582, 597, 600, 600, 610, 683, 688], "ζ = 3/8*": [179, 192, 208, 213, 218, 225, 240, 244, 245, 247, 247, 253, 474, 476, 488, 494, 606, 606, 611, 612, 622, 625, 676, 683], "ζ = 1/2": [180, 180, 207, 207, 220, 220, 242, 242, 249, 249, 249, 249, 484, 484, 485, 485, 609, 609, 610, 610, 656, 656, 660, 660]}, "(0, 0, ζ)": {"ζ = 0": [0, 0, 0, 164, 164, 174, 174, 211, 231, 231, 246, 293, 483, 483, 506, 510, 562, 562, 582, 584, 584, 586, 667, 667], "ζ = 1/4*": [25, 25, 40, 153, 153, 184, 184, 207, 230, 230, 247, 291, 483, 483, 506, 510, 562, 562, 581, 585, 585, 586, 667, 667], "ζ = 1/2": [50, 50, 79, 136, 136, 195, 197, 197, 229, 229, 251, 286, 483, 483, 507, 511, 562, 562, 582, 585, 586, 586, 668, 668], "ζ = 3/4*": [74, 74, 115, 117, 117, 175, 209, 209, 226, 226, 258, 278, 483, 483, 508, 510, 562, 562, 584, 586, 586, 586, 668, 668], "ζ = 1": [94, 94, 98, 98, 148, 148, 214, 214, 224, 224, 269, 269, 483, 483, 509, 509, 562, 562, 586, 586, 586, 586, 668, 668]}}, "density_of_states": {"bin_width_cm-1": 40, "percent_of_modes": [0, 0, 1, 3, 13, 21, 11, 0, 0, 0, 0, 5, 12, 2, 12, 9, 7, 3]}, "mean_frequency_cm-1": 393, "mean_frequency_by_element_cm-1": {"Mo": 221, "B": 566}, "debye_temperature_of_the_mean_frequency_K": 755, "widest_gap_cm-1": 173, "branch_groups": [{"branches": 12, "range_cm-1": [0, 293], "kinetic_energy_percent": {"Mo": 97}}, {"branches": 4, "range_cm-1": [466, 516], "kinetic_energy_percent": {"B": 96}}, {"branches": 8, "range_cm-1": [545, 699], "kinetic_energy_percent": {"B": 98}}], "zero_point_energy_meV_per_atom": 73.2, "vibrational_free_energy_meV_per_atom": {"50 K": 73, "100 K": 72, "200 K": 66, "298 K": 53, "600 K": -23, "1000 K": -178}, "vibrational_entropy_J_per_K_mol_atoms": {"50 K": 0.4, "100 K": 2.9, "200 K": 9.8, "298 K": 16.2, "600 K": 30.9, "1000 K": 42.9}, "isochoric_heat_capacity_J_per_K_mol_atoms": {"50 K": 1.4, "100 K": 6.4, "200 K": 13.9, "298 K": 18.2, "600 K": 22.9, "1000 K": 24.1}, "isochoric_specific_heat_at_298_K_J_per_g_K": 0.342, "mean_on_site_force_constant_N_per_m": {"Mo": 302, "B": 210}, "rms_displacement_along_one_axis_at_298_K_Å": {"Mo": 0.046, "B": 0.062}, "rms_displacement_along_one_axis_at_0_K_Å": {"Mo": 0.029, "B": 0.054}, "rms_displacement_by_axis_at_298_K_Å": {"Mo": {"c": 0.044, "perpendicular to c": 0.046}, "B": {"c": 0.067, "perpendicular to c": 0.059}}}, "measured": ["Measured on MoB (phase not stated): Debye temperature 553 K (calorimetric, low-temperature specific heat).", "Measured: heat capacity 39.4 J/(mol K) (polycrystal, 298.16 K, drop calorimetry).", "Measured: standard entropy 25.3 J/(mol K) (tetragonal, 298 K).", "Measured: standard entropy 25.3 J/(mol K), or 12.7 J/(K·mol of atoms) (tetragonal, 298 K)."], "ground_state": {"method": "r²SCAN", "program": "dft", "energy_above_hull_meV_per_atom": 0, "magnetic_order": "none"}, "notes_on_the_results": {"notes": ["The zone's boundary is listed only where a wave doubles the cell. The softest mode there has 91% of its kinetic energy on Mo, and moves the atoms mostly perpendicular to c."]}, "run_times": {"this_property": ["r²SCAN single point (8 atoms, 1,024 k-points): 24 s on 4 vCPUs (Intel Xeon).", "r²SCAN single point, 42 runs: from 12 s (8 atoms, 1,024 k-points) to 2.1 min (32 atoms, 256 k-points) on 16 vCPUs, summing to 32 min.", "phonopy, phonon spectrum and thermal properties from given force constants (8 atoms): 2 s on 4 vCPUs (AMD EPYC).", "phonopy, phonon density of states from given force constants (8 atoms): 2 s on 4 vCPUs (AMD EPYC).", "phonopy, phonon dispersion from given force constants (8 atoms): 2 s on 4 vCPUs (AMD EPYC).", "Together these used 8.7 vCPU-hours."]}}